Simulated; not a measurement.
{"step": "SiH3N(CH3)2* → SiH2N(CH3)2* + H*", "covered_by": "N(CH3)2*, 5 in the cell, or 4.0 a nm²", "face": "tetragonal MoSi₂(112)", "about": "Part of a network of reactions for the thermal atomic layer deposition of MoSi2 on itself. The slab was cut from the crystal at rev-vdW-DF2's lattice (a = 3.215, c = 7.867 Å), and is 8.3 Å thick, with its lowest 57% of atoms held and Si outermost. In rev-vdW-DF2 it had the lowest surface energy of 19 endings of 9 low-index faces that aren't polar, each in its smallest cell, at chemical potentials midway between those of the film's equilibria with its two neighbouring solids. In rev-vdW-DF2's tests of this slab with Cl, CO and an adatom, a finer k-mesh than the energies' moved an energy of adsorption by up to 0.02 eV (1.8%), a wider cell (where the site was the same) by 0.03 eV (2.3%), and more held layers by 0.09 eV (7.4%), where the percentages are of those energies' mean size. Its outer atoms shift off their symmetric places, in patterns that lie within 0.02 eV a cell of one another. The film is taken to be this form of the crystal, though it may grow in another, or be amorphous.", "method": "Plane-wave PAW DFT in our DFT code. rev-vdW-DF2 made the structures and vibrations, from starts that learned potentials proposed, and r²SCAN+rVV10, optB88-vdW and RPBE are single points on those structures. optB88-vdW is close kin to rev-vdW-DF2, so their agreement shows little. RPBE has no dispersion, so it binds large fragments too weakly, to the slab and to each other. A star marks what is adsorbed. Energies are electronic, with no zero-point energy unless they say so. PET-MAD ran with D3 dispersion. The slab is Mo24Si60, with its lowest 48 atoms held, in a cell of 1.24 nm² by 27.5 Å, with a dipole correction. Its k-mesh is 2×2 shifted for structures and 3×3 for energies, which are extrapolated from a Gaussian smearing of 0.2 eV. Each energy had a search for lower electronic states. rev-vdW-DF2's also tested for a magnet, and the other methods have spin only where it found one. In a bond or a structure the slab's atoms are marked (s) and the layer's (l), and z is from the slab's highest atom under the layer alone. Atoms count as bonded within 1.22 times the sum of their covalent radii plus 0.1 Å, and hollows of different stacking aren't told apart. Wavenumbers are with the slab held still, so by the reduced mass the stretch of a bond to one of its atoms is too low, by up to about half where that atom is much the lighter. The layer is held still too, so the stretch of a heavy atom's bond to one of its light atoms can be several times too low. The layer's copies are spectators, and whatever the equation names is added to them. Every structure has that same count, which stay whole on the slab but are arranged anew, and its energy is taken against the layer alone, as its own search arranged it, which needn't be the lowest way. What is added can squeeze the spectators into the rest of a small cell, which can cost more than on a wide face at this coverage. Only a metal atom that is added, bare or in a complex, may bond to spectators, and not if one of its ligands is their like. Any other bond to one counts as another species, and so as another step. Whether such a layer would form, or last at a process's temperature, isn't tested here. Each reactant and product is at its lowest found, in a cell of its own with the whole layer. But SiH3N(CH3)2* was sought by landing the free molecule, so a lower form may lie behind a barrier. A path may pass through such a form, and the values still count from the given one.", "the_layer_alone_in_rev-vdW-DF2": {"copies_by_their_bonds": {"N to 1 Si": 5}}, "search": "The learned potential PET-MAD began 18 scans and 40 guesses with the bonds half made, tried tops in 96 further arrangements of the spectators, and refined the lowest. DFT tried 2 of its lowest paths, and a lower one may exist. Moves between sites, of the spectators too, are taken to be faster than the step.", "known_errors": ["Against 15 barriers of small molecules on Ru, Rh, Ir and NiAl, derived from measurements (three are those of functionals that match molecular beams, one of them RPBE), the mean absolute error was 0.41 eV (46% of the mean size) in rev-vdW-DF2, 0.50 (55%) in r²SCAN+rVV10, 0.35 (39%) in optB88-vdW and 0.16 (18%) in RPBE. On average rev-vdW-DF2 put the 7 from the gas 0.56 eV (77%) too low, the 5 splittings on the surface 0.29 eV (31%) too low and the 3 recombinations 0.28 eV (22%) too high. In rev-vdW-DF2, 29 differences between them of over 0.2 eV (0.87 on average) were 58% off, and 86% had the right sign. So rev-vdW-DF2 missed our pass mark (0.2 eV and 25%, with differences under 50% off and 85% right in sign). RPBE met it. Trends between faces are barely tested. No measured case had a halogen, a precursor or a large ligand, or was on Mo or a silicide.", "That check is of clean faces. Among spectators only two values were checked, water's binding among O on Ru and CO's barrier to burning among O on Rh (with 0.44 of a layer, against the measured 0.5), and the mean absolute error was 0.18 eV (20% of the mean size) in rev-vdW-DF2, 0.33 (37%) in r²SCAN+rVV10, 0.18 (21%) in optB88-vdW and 0.27 (30%) in RPBE. These are too few for a pass.", "A lower arrangement may exist. A fragment that is no step's reactant has seldom had such a start.", "Of 161 random states and tops on covered faces, a search twice as long from another seed found one lower by over 0.1 eV for 29 (18%), by 1.12 eV at most, and only a higher one for 25. It found one for 1 of the 2 that had none.", "In 14 random cases with no spin in the narrower cells, VASP's r²SCAN+rVV10 gave the saddles' heights over their two ends within 0.008 eV of this program's on average (1.0% of their mean size), and 0.04 eV at worst."], "outcome": "The top is a saddle that was converged on DFT's forces, with a negative curvature along its mode. DFT relaxations from its two sides gave the structures before and after it. Those could stop at 0.05 eV/Å, so either may be a shelf and no true minimum.", "top_above_the_reactants_eV": {"covered": {"rev-vdW-DF2": 1.25, "r²SCAN+rVV10": 1.11, "optB88-vdW": 1.31, "RPBE": 2.27, "range": "1.16 eV, 78% of their mean size (0.20 eV without RPBE)"}, "clean": {"rev-vdW-DF2": 0.41, "r²SCAN+rVV10": 0.48, "optB88-vdW": 0.47, "RPBE": 0.45}}, "top_above_the_free_molecule_eV": {"covered": {"rev-vdW-DF2": 0.87, "r²SCAN+rVV10": 0.71, "optB88-vdW": 0.79, "RPBE": 2.53, "range": "1.82 eV, 149% of their mean size (0.16 eV without RPBE)", "signs": "agree"}, "clean": {"rev-vdW-DF2": -0.87, "r²SCAN+rVV10": -0.9, "optB88-vdW": -0.84, "RPBE": 0.22}}, "rise_of_the_top_from_the_clean_face_eV": {"rev-vdW-DF2": 1.75, "r²SCAN+rVV10": 1.62, "optB88-vdW": 1.62, "RPBE": 2.3, "range": "0.68 eV, 37% of their mean size (0.13 eV without RPBE)", "signs": "agree"}, "rates": {"about": "By transition-state theory, at kT/h over the highest in free energy of the top and the two sides, with no tunnelling, diffusion or count of equivalent paths. Where two fragments meet, a constant is per site, and is to be multiplied by both coverages. The adsorbate's atoms vibrate harmonically on a rigid slab, with imaginary modes and those under 50 cm⁻¹ raised to that, which understates the entropy of what is loosely bound. They leave out the layer's own vibrations and the entropy of its arrangements. The products apart have no energy here, so no rise to them is counted.", "°C": [200, 300, 400], "forward": {"rev-vdW-DF2_zero_point_change_to_the_top_eV": -0.04, "rev-vdW-DF2_prefactor_over_the_top_at_300_°C_per_s": "1.1e+11", "log10_rate_constant_per_s": {"rev-vdW-DF2": [-1.8, 0.4, 2.0], "r²SCAN+rVV10": [-0.3, 1.6, 3.0], "optB88-vdW": [-2.5, -0.1, 1.5], "RPBE": [-12.6, -8.5, -5.6], "range": [12.3, 10.1, 8.6], "range_without_RPBE": [2.2, 1.7, 1.5]}}, "from_the_gas": {"about": "Of an ideal gas that is trapped at every collision, and then either leaves or takes this step, on 15 sites a nm². It assumes a free way to where the path begins, which may be a ready hole in the layer, so the real chance may be orders of magnitude lower.", "collisions_per_site_and_s_at_10_Pa": [9300.0, 8500.0, 7800.0], "log10_chance_per_collision_if_the_way_in_is_free": {"rev-vdW-DF2": [-14.7, -13.0, -11.7], "r²SCAN+rVV10": [-13.0, -11.6, -10.5], "optB88-vdW": [-13.8, -12.2, -11.1], "RPBE": [-32.3, -27.5, -24.1], "range": [19.3, 15.9, 13.6], "range_without_RPBE": [1.7, 1.4, 1.2]}}}, "in_rev-vdW-DF2": {"apart": {"SiH3N(CH3)2*": "it lies clear of the slab", "H*": "H to 1 Si"}, "along_the_path": {"before": {"eV_against_the_top_on_the_structures_mesh": -1.16, "parting_Si10–H11_Å": 1.49, "bonded": "it lies clear of the slab"}, "top": {"eV_against_the_top_on_the_structures_mesh": 0.0, "parting_Si10–H11_Å": 1.82, "bonded": "Si to 1 Si; H to 1 Si"}, "after": {"eV_against_the_top_on_the_structures_mesh": -1.15, "parting_Si10–H11_Å": 3.67, "bonded": "Si to 1 Si; H to 1 Mo and 1 Si"}}, "at_the_top": {"bonds_to_the_slab_Å": {"Si10–Si(s)": [2.48], "H11–Si(s)": [1.67]}, "own_bonds_Å": {"C1–N5": 1.45, "N5–C6": 1.45, "N5–Si10": 1.72, "Si10–H11": 1.82, "Si10–H12": 1.5, "Si10–H13": 1.49}, "bader_charge_e": -0.3, "bader_charges_e": {"C1": 0.36, "N5": -1.46, "C6": 0.36, "Si10": 2.35}, "work_function_eV": {"the_layer_alone": 3.76, "with_it": 3.64}, "wavenumbers_cm-1": "333i 70 82 110 125 151 177 236 271 288 351 388 447 660 688 751 821 989 1001 1059 1092 1137 1178 1275 1387 1397 1415 1423 1430 1445 1470 2122 2143 2856 2870 2900 2941 2992 3011", "to_the_nearest_spectators_Å": ["H12–H(l) 1.99", "H3–N(l) 2.54", "Si10–H(l) 2.61"], "structure_Å": "C1 0.00 0.00 3.27; H2 -0.47 -0.61 4.07; H3 1.09 -0.14 3.32; H4 -0.34 -0.39 2.30; N5 -0.32 1.40 3.41; C6 0.22 1.98 4.63; H7 -0.20 1.49 5.53; H8 -0.01 3.05 4.69; H9 1.32 1.85 4.67; Si10 -1.37 2.30 2.38; H11 -1.36 1.07 1.05; H12 -1.09 3.69 2.84; H13 -2.84 2.09 2.53; Si(s) -1.14 2.27 -0.09; H(l) 0.57 4.44 2.05; N(l) 2.46 -1.52 1.68; H(l) -2.73 4.49 1.99"}}, "notes": ["SiH3N(CH3)2* is bound differently on the clean face (N to 1 Si), so the two faces' values are of unlike states.", "In RPBE the reactant lies above the free molecule at this structure, so barriers and rates from that state mean little there."], "notes_on_the_results": {"doubts": ["The top, with the layer, moves an atom of the slab by about 0.82 Å, so it doesn't simply lie on the face as that was cut."]}, "run_times": ["a search for a fragment's layers with the learned potential PET-MAD (165 atoms): 3,953 s on 16 vCPUs (AMD EPYC).", "anneals by molecular dynamics, and relaxations with a learned potential, and not DFT (129 atoms): 100 s on one shared H100.", "relaxations with a learned potential, and not DFT (129 atoms): 2 s on one shared H100.", "rev-vdW-DF2 relaxation of a slab in our DFT code, 5 runs (129 atoms): 160 to 246 s each on 16 vCPUs (AMD EPYC).", "rev-vdW-DF2 single point on a slab in our DFT code, with a search for lower electronic states, 4 runs (129 to 142 atoms): 46 to 996 s each on 16 vCPUs (AMD EPYC, Intel Xeon).", "a search for a fragment's poses with the learned potential PET-MAD (97 atoms): 1,043 s on 16 vCPUs (AMD EPYC).", "a search for a step's saddles with the learned potential PET-MAD, 2 runs (97 to 142 atoms): 1,905 to 5,759 s each on 16 vCPUs (AMD EPYC, Intel Xeon).", "a search for a fragment's poses among spectators with the learned potential PET-MAD (142 atoms): 731 s on 16 vCPUs (Intel Xeon).", "rev-vdW-DF2 search for a saddle and its ends in our DFT code, with the learned potential PET-MAD choosing the steps (142 atoms): 782 s on 16 vCPUs (AMD EPYC).", "r²SCAN+rVV10 single point on a slab in our DFT code, with a search for lower electronic states, 2 runs (129 to 142 atoms): 141 to 566 s each on 16 vCPUs (AMD EPYC, Intel Xeon).", "optB88-vdW single point on a slab in our DFT code, with a search for lower electronic states, 2 runs (129 to 142 atoms): 52 to 152 s each on 16 vCPUs (AMD EPYC, Intel Xeon).", "RPBE single point on a slab in our DFT code, with a search for lower electronic states, 2 runs (129 to 142 atoms): 35 to 55 s each on 16 vCPUs (AMD EPYC).", "rev-vdW-DF2 force constants of an adsorbate by finite differences in our DFT code, 3 runs (142 atoms): 475 to 782 s each on 16 vCPUs (AMD EPYC, Intel Xeon)."]}